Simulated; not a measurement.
{"formula": "Ba4Bi3F17", "space_group": "P1", "property": "surface energy and band edges", "of": {"face": "(0 0 1)", "terminations": ["F, with Ba at 0.28 Å beneath it as cut", "F, with BiF at 0.26 Å beneath it as cut"]}, "method": {"name": "r²SCAN on a slab", "program": "dft"}, "notes": ["The cut parts a slightly buckled plane of atoms, and a face that ends in the whole plane can have very different values.", "The cut breaks 12.9 Ba–F (2.64 to 3.24 Å) and 8.2 Bi–F (2.28 to 2.46 Å) bonds per nm², for the two new faces together.", "The slab's two sides differ, so its energy and stress are their means, and any pair of numbers is in the order of the terminations.", "The slab is bare and stoichiometric. A learned potential (PET-OMat) chose its cut.", "The values leave out spin–orbit coupling.", "The remaining notes are on the crystal's structure and ground state.", "Without spin–orbit coupling, the gap in r²SCAN of a compound of Pb, Bi or Po can be far wider than the real one, as it is in PbTe and Bi₂Te₃.", "With spin–orbit coupling a gap in r²SCAN is usually too narrow, so it needn't be nearer the real one than the gap without."], "caution": "Some of these results are doubtful; see the notes after them.", "structure": {"cell": {"a": 9.43, "b": 9.477, "c": 9.53, "alpha": 72.69, "beta": 72.76, "gamma": 72.93}, "sites": [["Ba", "1a", 0, 0, 0], ["Ba", "1a", 0.0394, 0.6259, 0.791], ["Ba", "1a", 0.1968, 0.9508, 0.3683], ["Ba", "1a", 0.2467, 0.5773, 0.1722], ["Ba", "1a", 0.3677, 0.2018, 0.9396], ["Ba", "1a", 0.4191, 0.8372, 0.7455], ["Ba", "1a", 0.5709, 0.1577, 0.3276], ["Ba", "1a", 0.6165, 0.7824, 0.1115], ["Bi", "1a", 0.1219, 0.2722, 0.5979], ["Bi", "1a", 0.4618, 0.5055, 0.5209], ["Bi", "1a", 0.6911, 0.425, 0.8978], ["Bi", "1a", 0.7808, 0.0663, 0.671], ["Bi", "1a", 0.8422, 0.7349, 0.4421], ["Bi", "1a", 0.9254, 0.3511, 0.2187], ["F", "1a", 0.0396, 0.0467, 0.6725], ["F", "1a", 0.0479, 0.8139, 0.2694], ["F", "1a", 0.0506, 0.5437, 0.5105], ["F", "1a", 0.0977, 0.1521, 0.1317], ["F", "1a", 0.1226, 0.2832, 0.3431], ["F", "1a", 0.1315, 0.4352, 0.0371], ["F", "1a", 0.171, 0.7472, 0.9208], ["F", "1a", 0.2314, 0.1038, 0.7955], ["F", "1a", 0.2624, 0.4039, 0.7012], ["F", "1a", 0.288, 0.7154, 0.6022], ["F", "1a", 0.3127, 0.8894, 0.0546], ["F", "1a", 0.3294, 0.0623, 0.5109], ["F", "1a", 0.3506, 0.3845, 0.413], ["F", "1a", 0.3827, 0.6791, 0.3189], ["F", "1a", 0.4477, 0.0321, 0.1936], ["F", "1a", 0.4831, 0.346, 0.0776], ["F", "1a", 0.5055, 0.4837, 0.7663], ["F", "1a", 0.5211, 0.6265, 0.9786], ["F", "1a", 0.5655, 0.2349, 0.6089], ["F", "1a", 0.573, 0.9713, 0.8394], ["F", "1a", 0.6019, 0.6942, 0.4552], ["F", "1a", 0.6511, 0.4371, 0.3142], ["F", "1a", 0.6645, 0.9348, 0.5453], ["F", "1a", 0.7065, 0.174, 0.8752], ["F", "1a", 0.7568, 0.6334, 0.7144], ["F", "1a", 0.7626, 0.9102, 0.233], ["F", "1a", 0.7983, 0.244, 0.1051], ["F", "1a", 0.8152, 0.535, 0.0157], ["F", "1a", 0.8529, 0.8692, 0.8865], ["F", "1a", 0.8638, 0.3084, 0.5902], ["F", "1a", 0.8667, 0.1338, 0.3947], ["F", "1a", 0.914, 0.5937, 0.2555], ["F", "1a", 0.9549, 0.8435, 0.5646], ["F", "1a", 0.9722, 0.3331, 0.8182]], "relaxed_in": "r²SCAN", "starting_structure": "a calculated one from the Materials Project", "slab": {"atoms": 144, "thickness_A": 26.6, "surface_cell": {"a": 9.43, "b": 9.48, "gamma": 72.9}}}, "values": {"mean_surface_energy_J_per_m2": null, "ionisation_energy_eV": null, "electron_affinity_eV": null}, "ground_state": {"method": "r²SCAN", "program": "dft", "energy_above_hull_meV_per_atom": 0, "magnetic_order": "none"}, "notes_on_the_results": {"notes": ["As cut, the slab has an electric field inside, from a polar cut or from charge that passes between its sides, and it wasn't relaxed. Another termination of this face needn't have one. Such a field tilts a slab's levels, and makes its energy depend on its thickness. So its figures are unreliable, and none is given as a value.", "The remaining notes are on the crystal's structure and ground state.", "The ground state's band edges weren't searched for again with spin–orbit coupling, so its gap with that may be too wide."], "on_the_method": {"known_error": "None applies, since it gives no value."}}, "run_times": {"this_property": ["The learned potential PET-OMat, first guess at the structure, which DFT may not use (48 atoms): 12 s on 4 vCPUs (AMD EPYC).", "The learned potential PET-OMat, screening and relaxations of candidate slabs, 8 runs: from 11 s (at most 128 atoms) to 7.2 min (at most 200 atoms, 6 faces) on 16 vCPUs, summing to 25 min.", "r²SCAN single point, 22 runs: from 16 s (48 atoms, 3×3×3 k-mesh) to 20 min (144 atoms, 36 k-points, cell with vacuum) on 16 vCPUs, summing to 93 min.", "r²SCAN single point, 2 runs (240 atoms, 16 k-points, cell with vacuum): 15 to 22 min each on 32 vCPUs (Intel Xeon).", "r²SCAN single point with band energies, 2 runs (48 atoms, bands at 1 k-point): 15 s (8 k-points) and 24 s (12 k-points) on 16 vCPUs (Intel Xeon).", "HSE06 single point with band energies (48 atoms, 8 k-points, bands at 1 k-point): 40 s on 32 vCPUs (Intel Xeon).", "Together these used 51 vCPU-hours.", "These runs were for 10 cuts of its faces together."]}}